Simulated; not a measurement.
{"formula": "Ba4O3", "space_group": "P-43m", "property": "self-trapping of a carrier as a small polaron", "of": {"carrier": "hole"}, "method": {"name": "r²SCAN+rVV10 supercell at one k-point, searched from several distortions in PBEsol, with the carrier's self-interaction avoided by taking its energy from an orbital of the distorted, neutral cell and its forces from a run with a twentieth of it", "program": "VASP 6.6.1, with our DFT code for the permittivities", "known_error": "In 34 cases in oxides and halides, of which only three were free holes, it agreed with measurement on whether a carrier traps itself."}, "notes": ["A starting distortion around a single atom was calculated for Ba and O."], "caution": "The crystal's structure or ground state is in some doubt; see the notes after the results.", "structure": {"cell": {"a": 6.029}, "sites": [["Ba", "4e", 0.2673, 0.2673, 0.2673], ["O", "3c", 0, 0.5, 0.5]], "relaxed_in": "r²SCAN+rVV10", "starting_structure": "a calculated one from the Alexandria database"}, "values": {"trapping_energy_eV": 0.0}, "ground_state": {"method": "r²SCAN+rVV10", "program": "our DFT code", "energy_above_hull_meV_per_atom": 123, "magnetic_order": "none"}, "notes_on_the_results": {"notes": ["The supercell has 56 atoms, and its images lie 12.1 Å apart. In that cell, at one mean-value k-point, away from Γ, VASP relaxed two starting distortions with PBEsol, in which none bound the hole, and then the likeliest of them with r²SCAN+rVV10. In r²SCAN+rVV10, at that k-point, the undistorted cell's highest filled orbital is 87% on Ba and 13% on O, counting only what lies within spheres about the atoms.", "No self-trapped hole was found. From the likeliest starting structure it spread too far to count as localised in both functionals, even when the forces that it exerts on the atoms were artificially increased. So the trapping energy is given as 0. A large polaron, wider than the cell, isn't ruled out.", "The remaining notes are on the crystal's structure and ground state.", "Another structure of this formula, one from Alexandria in space group R-3m, lies 79 meV per atom below the crystal.", "In r²SCAN+rVV10, a gap as narrow as this crystal's is often half the real one, or less."]}, "run_times": {"this_property": ["Our DFT code, r²SCAN single point, 2 runs (7 atoms): 7 s (54 k-points) and 9 s (256 k-points) on 4 vCPUs (AMD EPYC).", "Our DFT code, r²SCAN single point with band energies, 3 runs (7 atoms, 5×5×5 k-mesh): from 8 s (bands at 10 k-points) to 16 s (bands at 28 k-points) on 4 vCPUs (AMD EPYC), summing to 38 s.", "Our DFT code, r²SCAN DFPT permittivity and Born charges with their ground state (7 atoms, 54 k-points): 60 s on 4 vCPUs (Intel Xeon).", "Our DFT code, r²SCAN DFPT Γ-point phonons with their ground state (7 atoms, 54 k-points): 5.2 min on 4 vCPUs (Intel Xeon)."]}}